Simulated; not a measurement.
{"formula": "MnGaAm3S7", "space_group": "P6_3", "property": "Bader charges", "method": {"name": "r²SCAN, with Bader's analysis of the density", "program": "our DFT code", "known_error": "In our tests on over 100 crystals, our DFT code's and VASP's mean charges of an element differed by 0.01 e in the median, and by about 0.3 e at most, in perchlorates, where our DFT code's match a calculation with all the electrons."}, "notes": ["Sites are numbered by element in the order of the structure's list, and are given only where an element's atoms differ by 0.05 e or more.", "A range is over the atoms of one site, which the magnetic order or its distortion makes unlike.", "A Bader charge is not an oxidation state: in a salt it's usually smaller, and in an alloy it also counts how the atoms share the space.", "Our own script averages the atoms' charges, and gives any maximum of the density on a bond between two like atoms of a non-metal or metalloid to those atoms.", "Electrons between the atoms, as in an electride, count as an atom's unless the density has a maximum there.", "The values leave out spin–orbit coupling.", "The remaining notes are on the crystal's structure and ground state.", "Nearly all the compounds of Am from which the hull is built are copies of like elements' compounds, so a missing competing phase is likelier than usual.", "A partly filled 5f shell has several states in r²SCAN, and a calculation can end in one that is up to 0.1 eV per atom above the lowest, with another gap and another ranking of the magnetic orders. In our tests against measurement, r²SCAN bound trivalent americium too weakly, by about 0.8 eV for each Am atom, and tetravalent by 0.4. So it can make americium divalent where it really isn't.", "The ground state's moments on americium are the spins alone, without the orbital moments that spin–orbit coupling brings. In trivalent americium, the usual kind, the orbital moment cancels the spin, so americium may really have no moment.", "r²SCAN puts the filled 5f levels of americium too high and the empty ones too low, which can close a gap, and then makes its magnetic order unreliable.", "Without a U, r²SCAN can turn an insulating sulfide or selenide with moments into a metal, as r²SCAN did GaV₄S₈ in our tests, though most such metals had no gap in HSE06 either.", "r²SCAN can give a metal moments that are too large, or that the real one lacks, and can choose the wrong order."], "caution": "The crystal's structure or ground state is in some doubt; see the notes after the results.", "structure": {"cell": {"a": 9.897, "c": 6.204}, "sites": [["Mn", "2a", 0, 0, 0], ["Ga", "2b", "1/3", "2/3", 0.1061], ["Am", "6c", 0.1438, 0.3794, 0.6797], ["S", "2b", "1/3", "2/3", 0.4696], ["S", "6c", 0.0947, 0.2312, 0.2632], ["S", "6c", 0.0942, 0.5766, 0.9555]], "relaxed_in": "r²SCAN", "starting_structure": "a guess, made by putting other elements into another crystal's structure, with its cell estimated from like compounds, by learned potentials and a fit to DFT's volumes"}, "values": {"mean_charges_e": {"Mn": 1.24, "Ga": 1.31, "Am": 1.77, "S": -1.12}, "charges_of_unlike_sites_e": {"Mn": {"from": 1.2, "to": 1.27}, "S1": -1.1, "S2": -1.16, "S3": -1.09}, "mean_basin_volumes_Å3": {"Mn": 10.4, "Ga": 11.7, "Am": 20.2, "S": 25.8}}, "ground_state": {"method": "r²SCAN", "program": "our DFT code", "energy_above_hull_meV_per_atom": 14, "magnetic_order": "ferrimagnetic"}, "notes_on_the_results": {"notes": ["The remaining notes are on the crystal's structure and ground state.", "In its magnetic order, a distortion shifts atoms by up to 0.05 Å, which is averaged out in the structure that is given.", "Spin–orbit coupling takes the ground state's density of states at the Fermi level from 0.47 to 0.77 per eV per atom. So large a change may come from a sharp peak, and is then unreliable."]}, "run_times": {"this_property": ["Our DFT code, r²SCAN single point with Bader charges (24 atoms, 200 k-points, spin-polarised): 2.0 min on 16 vCPUs (AMD EPYC)."]}}